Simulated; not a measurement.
{"formula": "Mn2F7", "space_group": "P-1", "property": "electric field gradients and quadrupole couplings", "method": {"name": "r²SCAN+U+rVV10 (U = 1.7 eV on Mn)", "program": "dft", "known_error": "In our tests on 74 crystals, none a known magnet or with a U, 83 quadrupole couplings lay typically 10% from the measured ones, but small ones can be far off, and in four salts with nearly degenerate d orbitals Fe's Mössbauer splittings were mostly 1.6 to 3 times too large."}, "notes": ["The gradients are for atoms at rest. Vzz is the tensor's principal value of largest size. A coupling is the size of eQVzz/h, for the isotope's tabulated quadrupole moment Q (Stone, IAEA, INDC(NDS)-0833, 2021). A site's number counts its element's sites in the structure's order.", "The gradients are those of the magnetic state, whose order, uneven filling of the orbitals or slight distortion can give a site a gradient or an asymmetry that the structure's symmetry forbids. Where it makes a site's atoms differ, the largest is given. An NQR line leaves out the hyperfine field of that order, which would split it.", "The remaining notes are on the crystal's structure and ground state.", "In our tests on five chlorides and bromides, the gap in r²SCAN with a U was up to 1.5 eV too narrow. We have tested no fluoride, whose gap may be several eV too narrow.", "r²SCAN+U+rVV10 can choose the wrong magnetic order, or give one to a crystal that really has none."], "caution": "Some of these results are doubtful; see the notes after them.", "structure": {"cell": {"a": 5.223, "b": 5.883, "c": 8.281, "alpha": 72.75, "beta": 77.24, "gamma": 85.51}, "sites": [["Mn", "2i", 0.2146, 0.4551, 0.3239], ["Mn", "2i", 0.2796, 0.2954, 0.8119], ["F", "2i", 0.0521, 0.6041, 0.1165], ["F", "2i", 0.1003, 0.1767, 0.3581], ["F", "2i", 0.1685, 0.4051, 0.59], ["F", "2i", 0.1878, 0.0131, 0.8351], ["F", "2i", 0.3625, 0.2364, 0.0098], ["F", "2i", 0.3721, 0.7524, 0.2949], ["F", "2i", 0.4148, 0.609, 0.7472]], "relaxed_in": "r²SCAN+U+rVV10 (U = 1.7 eV on Mn)", "starting_structure": "a calculated one from the Materials Project"}, "values": {"sites": {"Mn1": {"Vzz_1e21_V_per_m2": 3.54, "asymmetry": 0.33, "Vzz_axis": "along b", "isotope": "55Mn", "quadrupole_coupling_size_MHz": 28.3, "highest_NQR_line_MHz": 8.3}, "Mn2": {"Vzz_1e21_V_per_m2": -4.01, "asymmetry": 0.6, "Vzz_axis": "towards a neighbouring F", "isotope": "55Mn", "quadrupole_coupling_size_MHz": 32.0, "highest_NQR_line_MHz": 9.05}, "F1": {"Vzz_1e21_V_per_m2": 13.2, "asymmetry": 0.6}, "F2": {"Vzz_1e21_V_per_m2": 15.5, "asymmetry": 0.05}, "F3": {"Vzz_1e21_V_per_m2": -10.3, "asymmetry": 0.84}, "F4": {"Vzz_1e21_V_per_m2": 16.9, "asymmetry": 0.06}, "F5": {"Vzz_1e21_V_per_m2": 18.0, "asymmetry": 0.05}, "F6": {"Vzz_1e21_V_per_m2": -9.84, "asymmetry": 0.97}, "F7": {"Vzz_1e21_V_per_m2": -9.02, "asymmetry": 0.9}}}, "ground_state": {"method": "r²SCAN+U+rVV10", "program": "dft", "energy_above_hull_meV_per_atom": 91, "magnetic_order": "antiferromagnetic"}, "notes_on_the_results": {"notes": ["By Löwdin's projections, Mn1's d orbitals hold 4.90 electrons, and dxy + dx²−y² − (dxz + dyz)/2 − dz² is +0.40, with z along the axis of Vzz; Mn2's d orbitals hold 4.79 electrons, and dxy + dx²−y² − (dxz + dyz)/2 − dz² is −0.07, with z along the axis of Vzz. These counts move charge from anions to cations, so they compare only between sites with like neighbours, and to about 0.03 electron. A positive imbalance makes Vzz more positive, but uneven p orbitals, which aren't counted, often outweigh it.", "Where the asymmetry is near 1, Vzz's sign and axis say little.", "The remaining notes are on the crystal's structure and ground state.", "Another structure of this formula, one from the Materials Project in space group P2_1, lies 65 meV per atom below the crystal.", "The electrons with a U may settle in several states, and this is the lowest that a search found in this cell."]}, "run_times": {"this_property": ["r²SCAN+U+rVV10 single point with electric field gradients (36 atoms, 96 k-points, spin-polarised): 87 s on 16 vCPUs (AMD EPYC).", "r²SCAN+U+rVV10 single point (36 atoms, 96 k-points, spin-polarised): 1.9 min on 16 vCPUs (AMD EPYC).", "Together these used 54 vCPU-minutes."]}}